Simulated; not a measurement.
{"formula": "Na3VSi4O11·H2O", "space_group": "P-1", "property": "Bader charges", "method": {"name": "r²SCAN+U (U = 1 eV on V), with Bader's analysis of the density", "program": "our DFT code", "known_error": "In our tests on over 100 crystals, our DFT code's and VASP's mean charges of an element differed by 0.01 e in the median, and by about 0.3 e at most, in perchlorates, where our DFT code's match a calculation with all the electrons."}, "notes": ["Sites are numbered by element in the order of the structure's list, and are given only where an element's atoms differ by 0.05 e or more.", "A Bader charge is not an oxidation state: in a salt it's usually smaller, and in an alloy it also counts how the atoms share the space.", "Our own script averages the atoms' charges, and gives any maximum of the density on a bond between two like atoms of a non-metal or metalloid to those atoms.", "The remaining notes are on the crystal's structure and ground state.", "In our tests on oxides, the gap in r²SCAN with a U missed measured ones by 0.5 eV on average, and was about as often too wide as too narrow.", "r²SCAN+U can choose the wrong magnetic order, or give one to a crystal that really has none."], "caution": "The crystal's structure or ground state is in some doubt; see the notes after the results.", "structure": {"cell": {"a": 7.501, "b": 8.684, "c": 9.051, "alpha": 62.6, "beta": 83.56, "gamma": 88.32}, "sites": [["Na", "2i", 0.1324, 0.6015, 0.1761], ["Na", "2i", 0.1584, 0.1477, 0.5769], ["Na", "2i", 0.354, 0.2613, 0.8735], ["V", "1a", 0, 0, 0], ["V", "1e", 0.5, 0.5, 0], ["H", "2i", 0.2979, 0.524, 0.4636], ["H", "2i", 0.3987, 0.436, 0.3617], ["Si", "2i", 0.1019, 0.2528, 0.1709], ["Si", "2i", 0.2364, 0.9085, 0.3049], ["Si", "2i", 0.2801, 0.7092, 0.6796], ["Si", "2i", 0.3854, 0.907, 0.8461], ["O", "2i", 0.0577, 0.2128, 0.0223], ["O", "2i", 0.0696, 0.6645, 0.761], ["O", "2i", 0.1023, 0.8378, 0.2253], ["O", "2i", 0.1391, 0.0654, 0.3381], ["O", "2i", 0.2332, 0.0326, 0.8629], ["O", "2i", 0.2694, 0.3816, 0.1213], ["O", "2i", 0.2815, 0.7503, 0.484], ["O", "2i", 0.2869, 0.431, 0.434], ["O", "2i", 0.346, 0.8886, 0.6779], ["O", "2i", 0.4084, 0.5518, 0.7693], ["O", "2i", 0.4001, 0.7178, 0.9991], ["O", "2i", 0.4256, 0.9846, 0.1894]], "relaxed_in": "r²SCAN+U (U = 1 eV on V)", "starting_structure": "a measured one from the Crystallography Open Database"}, "values": {"mean_charges_e": {"Na": 0.9, "V": 2.04, "H": 0.62, "Si": 3.33, "O": -1.61}, "charges_of_unlike_sites_e": {"O1": -1.58, "O2": -1.7, "O3": -1.6, "O4": -1.7, "O5": -1.57, "O6": -1.57, "O7": -1.69, "O8": -1.29, "O9": -1.7, "O10": -1.58, "O11": -1.58, "O12": -1.71}, "mean_basin_volumes_Å3": {"Na": 8.9, "V": 8.0, "H": 2.0, "Si": 2.8, "O": 17.1}}, "ground_state": {"method": "r²SCAN+U", "program": "our DFT code", "energy_above_hull_meV_per_atom": 4, "magnetic_order": "ferromagnetic", "kind_of_order_is_decided_in_this_method": false}, "notes_on_the_results": {"notes": ["The remaining notes are on the crystal's structure and ground state.", "The magnetic order is undecided, since the lowest states are too close to rank with confidence."]}, "run_times": {"this_property": ["Our DFT code, r²SCAN+U single point with Bader charges (44 atoms, 96 k-points, spin-polarised): 4.0 min on 16 vCPUs (Intel Xeon)."]}}